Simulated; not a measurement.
{"film": "amorphous In–Ga–Zn oxide (In:Ga:Zn = 3:1:2)", "defect": "an oxygen vacancy", "method": "Plane-wave PAW DFT in VASP 6.6.1, with the potentials In_d, Ga_d_GW, Zn, O and H, at 450 eV, in a periodic amorphous cell of about 72 metal atoms, made self-consistent at the one k-point (¼, ¼, ¼). Each run begins with a rough one in PBEsol, which in a charged cell gives a BRMIX warning, as it starts from neutral atoms. Every run is a single point at a structure that r²SCAN relaxed in our DFT code, in a cell that a learned potential had quenched. A defect's structure is a minimum from a search about one site. It needn't be the lowest there, nor its charge the stable one. The cell has one defect for about 100 O, and a uniform background cancels any charge. Its O are matched to the perfect film's by the least movement, which also names any vacant site, and a distance from the defect is from the nearest of that site and its H. The O K edge is the absorption of X-rays by one O's 1s electron, in the dipole approximation, as the mean of three polarisations. The cell is made self-consistent, without spin, with a whole 1s electron or half of one taken from that O and from the cell, in the meta-GGA r²SCAN or LAK. With that density held, the empty levels are found at four special k-points. A line's energy is its level, plus the cost in total energy of the whole hole in the same functional, plus one constant for each method, which puts crystalline ZnO's highest peak at 537.6 eV, the median of seven published spectra, which span 1.1 eV. Lines are Gaussians, 1 eV wide at half height, and there are no vibrations or excitations of a second electron. Everything is for 528 to 548 eV. The edge is where the cross-section first reaches 0.25 Mb, the mean energy is weighted by it, and a peak is a maximum that stands out by 3% of the highest. An initial-state shift is the depth of r²SCAN's 1s level with no hole, less the mean in the perfect cell. For that, the levels of the half of the atoms that lie furthest from the defect are aligned with the perfect cell's. The O is the hydroxyl's, or at a vacancy the one within 4 Å whose level the vacancy changes most, up or down. It's compared with the O at the same site of the perfect film. A film's spectrum would be the mean over all its O. In, Ga and Zn count as bonded to O within 2.65, 2.35 and 2.5 Å, and to H within 2.45, 2.2 and 2.25, and H to O within 1.3.", "film's_making": "The film is modelled by 7 cubic, periodic and stoichiometric cells of 168 atoms, with no surface and no hydrogen of their own. A learned potential cooled each from a melt, at 10 K/ps from 1,900 to 700 K, at no pressure. 1 more of this film's cells was dropped for beginning to crystallise. r²SCAN relaxed the cells to zero pressure, though a cube keeps a shear stress of about 1 GPa, and aged them: it put a vacancy (neutral, and +2) or a proton at each O, or a hydride beside each metal atom, relaxed, undid that and relaxed again, and kept any form that was over 0.04 eV lower with no O–O or metal–metal bond. A wider search can still find lower ones. A sputtered or ALD film isn't made so, and its structure may differ.", "known_errors": "At three sites in r²SCAN with a whole hole, a 3×3×3 mesh in place of the four k-points changed the cross-section by 1% on average, and moved the edge and peaks by at most 0.1 eV, though a faint peak can come or go. No larger cell was tried, and no second code has repeated a spectrum.", "lab_check": "Six measured peaks of crystalline β-Ga₂O₃, In₂O₃ and Mg(OH)₂ were compared with our nearest ones. On the scale that we had fixed beforehand, from the highest peaks of ZnO and MgO, r²SCAN's with a whole hole were 1.0 eV off on average, or 30% of the peaks' spacing, which misses our bar of 15%. That matched different peaks of MgO, so after seeing the spectra we set the scale here on ZnO alone. On it the miss is 0.5 eV (15%) with a whole hole in either functional, which is no fresh test. Half a hole does as well on the oxides, but gives no separate first peak in the hydroxide. The heights weren't checked, and we found no measured spectrum of a film like these or of a defect.", "series": "O K edges: oxygen vacancies in amorphous In–Ga–Zn oxide (In:Ga:Zn = 3:1:2)", "cell": {"name": "cell 5, site 165", "atoms_with_no_defect": "In36 Ga12 Zn24 O96", "side_Å": 13.01, "film's_density_g/cm³": 6.19}, "charge": "0", "metals_about_the_vacant_site_in_the_perfect_film": "InGaZn2", "atoms_within_4_Å_of_the_defect_or_described_below,_by_their_numbers_in_this_cell,_xyz_in_Å": "the vacant site: 0.00 0.00 0.00; In 5: 0.06 -1.31 -0.60; Zn 48: 1.67 0.71 0.33; Zn 64: -0.20 2.11 -1.49; O 139: -0.98 -1.47 2.21; O 121: 0.32 0.62 -2.76; O 147: -1.71 -1.46 -1.89; O 112: -0.95 1.67 2.25; O 100: 1.53 2.46 -0.64; Ga 44: -1.93 0.12 2.31; O 105: -1.93 2.34 -0.49; O 78: 0.11 -3.28 0.40; O 117: 1.90 1.67 2.15; O 164: 1.48 -2.28 -1.97; O 136: -3.17 -0.49 1.06; O 102: 3.43 0.12 -0.23; Ga 43: -3.24 -1.38 -0.63; In 23: 3.10 -1.77 -0.85; Ga 37: -1.82 3.10 1.23; Zn 56: 0.48 1.48 3.56; In 29: -1.35 -0.29 -3.71", "about_this_form": ["In r²SCAN this form's highest filled level lies 0.3 to 0.7 eV under the conduction edge. "], "O": "atom 112", "is": "the most changed O within 4 Å", "neighbours_(and_how_many_O_each_metal_has)": "Ga at 1.84 Å (4 O), Zn at 1.95 Å (4 O), Ga at 1.96 Å (5 O)", "from_the_defect_Å": 2.96, "in_the_perfect_film": "Ga at 1.87 Å (4 O), Zn at 1.99 Å (4 O), Zn at 2.14 Å (4 O), Ga at 2.14 Å (5 O)", "moved_from_there_Å": 0.09, "initial-state_shift_in_r²SCAN_eV": 0.12, "of_which_the_change_from_the_perfect_film_eV": -0.48, "absorption_in_the_perfect_film": {"cross-section_in_Mb_at_every_0.5_eV_from_528_eV": {"r²SCAN, whole hole": "0.00 0.00 0.00 0.00 0.00 0.00 0.01 0.04 0.10 0.22 0.38 0.59 0.96 1.40 1.51 1.23 0.98 0.98 1.10 1.16 0.96 0.67 0.52 0.42 0.32 0.25 0.23 0.27 0.34 0.35 0.32 0.30 0.30 0.29 0.29 0.34 0.39 0.38 0.34 0.35 0.38", "r²SCAN, half a hole": "0.00 0.00 0.00 0.00 0.00 0.01 0.03 0.06 0.12 0.21 0.31 0.44 0.69 1.08 1.39 1.35 1.24 1.26 1.43 1.52 1.35 1.08 0.84 0.60 0.41 0.32 0.34 0.41 0.44 0.41 0.38 0.37 0.35 0.33 0.37 0.43 0.45 0.40 0.39 0.40 0.42", "LAK, whole hole": "0.00 0.00 0.00 0.00 0.00 0.00 0.01 0.04 0.11 0.23 0.39 0.60 0.99 1.40 1.45 1.17 0.94 0.94 1.07 1.12 0.91 0.63 0.49 0.41 0.31 0.24 0.22 0.26 0.33 0.34 0.31 0.30 0.29 0.29 0.29 0.33 0.38 0.37 0.34 0.35 0.38"}, "peaks_in_eV_(and_Mb)": {"r²SCAN, whole hole": "534.8 (1.53), 537.4 (1.16), 542.3 (0.36), 546.2 (0.40)", "r²SCAN, half a hole": "535.1 (1.41), 537.4 (1.53), 541.9 (0.44), 545.8 (0.45)", "LAK, whole hole": "534.8 (1.48), 537.4 (1.13), 542.3 (0.35), 546.2 (0.38)"}, "edge_eV": {"r²SCAN, whole hole": 532.61, "r²SCAN, half a hole": 532.72, "LAK, whole hole": 532.58}, "mean_energy_eV": {"r²SCAN, whole hole": 538.3, "r²SCAN, half a hole": 538.64, "LAK, whole hole": 538.27}}, "absorption_with_the_defect": {"cross-section_in_Mb_at_every_0.5_eV_from_528_eV": {"r²SCAN, whole hole": "0.00 0.00 0.00 0.00 0.00 0.01 0.03 0.08 0.18 0.33 0.48 0.69 1.02 1.37 1.37 0.99 0.72 0.72 0.78 0.81 0.81 0.72 0.65 0.56 0.44 0.36 0.35 0.35 0.33 0.27 0.24 0.26 0.29 0.31 0.35 0.40 0.43 0.44 0.48 0.52 0.53", "r²SCAN, half a hole": "0.00 0.00 0.00 0.00 0.01 0.03 0.06 0.10 0.18 0.27 0.36 0.51 0.78 1.19 1.37 1.17 1.02 1.01 1.01 1.03 1.02 0.99 0.90 0.73 0.56 0.49 0.48 0.46 0.38 0.31 0.30 0.32 0.34 0.37 0.41 0.45 0.47 0.50 0.55 0.56 0.57", "LAK, whole hole": "0.00 0.00 0.00 0.00 0.00 0.01 0.04 0.10 0.20 0.33 0.48 0.71 1.05 1.37 1.31 0.93 0.70 0.70 0.75 0.80 0.79 0.69 0.62 0.53 0.41 0.33 0.32 0.34 0.32 0.27 0.23 0.25 0.28 0.31 0.34 0.39 0.43 0.44 0.48 0.52 0.52"}, "peaks_in_eV_(and_Mb)": {"r²SCAN, whole hole": "534.7 (1.44), 537.8 (0.82)", "r²SCAN, half a hole": "534.9 (1.38)", "LAK, whole hole": "534.7 (1.41), 537.7 (0.81)"}, "edge_eV": {"r²SCAN, whole hole": 532.25, "r²SCAN, half a hole": 532.37, "LAK, whole hole": 532.2}, "mean_energy_eV": {"r²SCAN, whole hole": 538.61, "r²SCAN, half a hole": 538.89, "LAK, whole hole": 538.58}}, "change_from_the_perfect_film_eV": {"edge": {"r²SCAN, whole hole": -0.37, "r²SCAN, half a hole": -0.35, "LAK, whole hole": -0.38}, "mean energy": {"r²SCAN, whole hole": 0.31, "r²SCAN, half a hole": 0.25, "LAK, whole hole": 0.31}}, "run_times": ["r²SCAN ground state, with core levels and field gradients, in VASP, 2 runs (167 to 168 atoms): 627 to 715 s each on 16 vCPUs (AMD EPYC).", "r²SCAN single point with a core hole, and its absorption at that density, in VASP, 2 runs (167 to 168 atoms): 2,247 to 3,055 s each on 16 vCPUs (AMD EPYC).", "r²SCAN single point with half a core hole, and its absorption at that density, in VASP, 2 runs (167 to 168 atoms): 1,578 to 2,294 s each on 16 vCPUs (AMD EPYC, Intel Xeon).", "LAK single point with a core hole, and its absorption at that density, in VASP, 2 runs (167 to 168 atoms): 3,095 to 6,612 s each on 16 vCPUs (AMD EPYC, Intel Xeon).", "LAK ground state, with core levels and field gradients, in VASP, 2 runs (167 to 168 atoms): 633 to 951 s each on 16 vCPUs (AMD EPYC, Intel Xeon)."]}